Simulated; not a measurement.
{"formula": "CrZrTaO6", "space_group": "P4_2nm", "property": "band gap and magnetic moments under pressure", "method": {"name": "r²SCAN+U (U = 1 eV on Cr), from cells of slightly less and more volume with the shape and atoms relaxed, at 0 K", "program": "dft", "known_error": "In our tests of r²SCAN on nine mostly stiff crystals without moments, the gap's dE/d ln V was on average 1.0 eV from the measured one and its dE/dP 7 meV per GPa, though a soft crystal's error per GPa can be many times that, and those tests say nothing of a magnet's slopes."}, "notes": ["The slopes leave out spin–orbit coupling, which can change them.", "The remaining notes are on the crystal's structure and ground state.", "In our tests on oxides, the gap in r²SCAN with a U missed measured ones by 0.5 eV on average, and was about as often too wide as too narrow.", "r²SCAN+U can choose the wrong magnetic order, or give one to a crystal that really has none."], "caution": "Some of these results are doubtful; see the notes after them.", "structure": {"cell": {"a": 4.723, "c": 9.304}, "sites": [["Cr", "2a", 0, 0, 0], ["Zr", "2a", 0, 0, 0.3306], ["Ta", "2a", 0, 0, 0.6658], ["O", "4c", 0.1876, 0.1876, 0.833], ["O", "4c", 0.1988, 0.1988, 0.5095], ["O", "4c", 0.2008, 0.2008, 0.161]], "relaxed_in": "r²SCAN+U (U = 1 eV on Cr)", "starting_structure": "a calculated one from the Alexandria database"}, "values": {"gap_slope_with_pressure_meV_per_GPa": null, "gap_slope_with_log_volume_eV": null, "least_direct_gap_slope_with_log_volume_eV": null, "log_moment_slope_with_log_volume": 0.22, "hydrostatic_bulk_modulus_GPa": 222}, "ground_state": {"method": "r²SCAN+U", "program": "dft", "energy_above_hull_meV_per_atom": 32, "band_gap_eV": 2.67, "band_gap_with_spin_orbit_eV": 2.66, "magnetic_order": "antiferromagnetic"}, "notes_on_the_results": {"notes": ["With 2% less and more volume (steps of 0.02 in ln V), and the shape and atoms relaxed, in the same magnetic order, the pressure changes by +4.66 and −4.23 GPa, which is a bulk modulus of 222 GPa. Each 1% of volume changes a by 0.39% and c by 0.22%.", "The r²SCAN+U gap changes by −27 meV when squeezed and by +17 meV when stretched. Those make no single slope. The squeezed side alone gives a dE/d ln V of 1.35 eV and the stretched side 0.87, and neither counts as a result.", "The least direct gap changes by −16 meV when squeezed and by +7 meV when stretched. Those make no single slope. The squeezed side alone gives a dE/d ln V of 0.79 eV and the stretched side 0.33, and neither counts as a result.", "The integral of the spin density's size, which is 0.35 μB per atom, changes by −0.43% when squeezed and by +0.45% when stretched, so d ln m/d ln V is 0.22."]}, "run_times": {"this_property": ["r²SCAN+U relaxation in a fixed cell, 7 runs (36 atoms, 90 k-points, spin-polarised): from 40 s (3 steps) to 92 s (6 steps) on 16 vCPUs (AMD EPYC), summing to 8.5 min.", "r²SCAN+U single point with band energies, 3 runs (36 atoms, 90 k-points, spin-polarised): from 81 s to 87 s (both of those: bands at 71 k-points) on 16 vCPUs (AMD EPYC), summing to 4.2 min.", "Together these used 3.4 vCPU-hours."]}}